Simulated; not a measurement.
{"formula": "V3Cr2Ni", "space_group": "P4/mmm", "property": "magnetic ground state among collinear orders", "method": {"name": "r²SCAN", "program": "dft", "known_error": "On metals of V to Ni other than oxides and halides in our tests, it told rightly whether a magnet has a net moment or is an antiferromagnet in 82 of 96, made strong magnets' net moments 14% too large on average, and gave moments to 13 of 22 that have no magnetic order. Its competing phases and elements may have used any of our builds. Put on one zero, their energies agreed within 0.13 meV per atom in nine of ten, but about one magnetic run in fifty ended in another state."}, "notes": ["The moments are spins alone, and a site's is that within a sphere whose radius is about 0.4 of its atom's shortest bond.", "A label such as V1 counts that element's sites, in the structure's order.", "The polarisation is averaged over about 0.1 eV.", "Moments that are too large can reverse the polarisation's sign, as they do in iron.", "r²SCAN puts the magnetic metals Cr, Fe and Co too low in energy beside many of their compounds, so one that has been made can seem unstable, most of all where that element is among its competing phases.", "In our tests r²SCAN made most magnetic metals' net moments too large, a few by over half. A weak moment can be several times too large, and even a large one may not be real."], "caution": "Some of these results are doubtful; see the notes after them.", "values": {"magnetic_order": "ferrimagnetic", "kind_of_order_is_decided_in_this_method": true, "net_moment_μB_per_formula_unit": 0.87, "magnetisation_T": 0.14, "site_moments_μB": {"V1": 1.13, "V2": 1.12, "Cr": -1.61, "Ni": 0.41}, "spin_polarisation_at_fermi_level_percent": 61, "list_of_orders": [{"order": "the ground state's order (spins opposed in all of the Cr–V2 pairs at 2.52 Å, all of the Cr–Ni pairs at 2.84 Å and none of the Ni–Ni pairs at 2.95 Å)", "energy_meV_per_magnetic_atom": 0}, {"order": "spins opposed in all of the Cr–V2 pairs at 2.52 Å (no moment on Ni)", "energy_meV_per_magnetic_atom": 40}, {"order": "spins opposed in all of the Ni–Ni pairs at 2.95 Å (no moment on V, 0.1 μB on Cr and 0.6 μB on Ni)", "energy_meV_per_magnetic_atom": 60}]}, "structure": {"cell": {"a": 2.952, "c": 8.629}, "sites": [["V", "1a", 0, 0, 0], ["V", "2g", 0, 0, 0.3339], ["Cr", "2h", 0.5, 0.5, 0.1707], ["Ni", "1d", 0.5, 0.5, 0.5]], "relaxed_in": "r²SCAN", "starting_structure": "a calculated one from the Alexandria database"}, "ground_state": {"method": "r²SCAN", "program": "dft", "energy_above_hull_meV_per_atom": 77}, "notes_on_the_results": {"notes": ["By their coarse meshes of k-points, the list's energies can be several meV off.", "Spins are opposed in all of the Cr–V2 pairs at 2.52 Å and in all of the Cr–V1 pairs at 2.56 Å.", "This is the lowest state found from 36 collinear starts. The list's distances and energies, per V or Cr atom, are from rougher runs with fewer k-points, on the structure relaxed from parallel spins. Some spins of a parallel start turned over by themselves, so there is no relaxed parallel state to compare with. The list leaves out further states, from +67 up."]}}